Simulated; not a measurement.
{"formula": "Cr6RuRh5", "space_group": "Immm", "property": "relaxed structure and formation energy", "method": {"name": "r²SCAN", "program": "dft", "known_error": "On magnetic metals in our tests, it missed measured formation enthalpies by 0.08 eV per atom and volumes by 2% on average. Its competing phases and elements may have used any of our builds. Put on one zero, their energies agreed within 0.13 meV per atom in nine of ten, but about one magnetic run in fifty ended in another state."}, "notes": ["A learned potential took the relaxation's first steps, and DFT finished it. No distortion of lower symmetry was looked for, except any that an order of spins or orbitals brings, so the crystal may be unstable against one.", "In our tests the cohesive energies of 22 transition metals missed by 0.4 eV per atom on average, and a compound carries its elements' errors in proportion.", "The states at the Fermi level are averaged over about 0.1 eV.", "A label such as Cr1 counts that element's sites, in the structure's order.", "The formation energy is relative to antiferromagnetic bcc Cr, hcp Ru and fcc Rh.", "Our list of phases has no other structure of this formula, so none was compared.", "r²SCAN puts the magnetic metals Cr, Fe and Co too low in energy beside many of their compounds, so one that has been made can seem unstable, most of all where that element is among its competing phases. In our tests, the formation energies of CoSb, Co₂P, Zr₂Co, HfCo₂, FeGe, FeSi and Cr₃Si lay about 0.1 to 0.2 eV per atom above measured ones, but those of Pt's alloys with Cr or Fe (CrPt₃, FePt, FePt₃ and Fe₃Pt) lay about as far below.", "r²SCAN can give a metal moments that are too large, or that the real one lacks, and can choose the wrong order.", "r²SCAN's large moments on Cr made several metals' volumes over 5% too large in our tests."], "structure": {"cell": {"a": 3.843, "b": 7.339, "c": 11.543}, "sites": [["Cr", "4g", 0, 0.2481, 0], ["Cr", "8l", 0, 0.2506, 0.3336], ["Ru", "2b", 0, 0.5, 0.5], ["Rh", "2c", 0.5, 0.5, 0], ["Rh", "4i", 0, 0, 0.1667], ["Rh", "4j", 0.5, 0, 0.3342]], "relaxed_in": "r²SCAN", "before_relaxation": {"source": "a calculated one from the Alexandria database", "space_group": "Immm", "cell": {"a": 3.788, "b": 7.294, "c": 11.482}, "sites": [["Cr", "4g", 0, 0.2474, 0], ["Cr", "8l", 0, 0.2521, 0.3362], ["Ru", "2b", 0, 0.5, 0.5], ["Rh", "2c", 0.5, 0.5, 0], ["Rh", "4i", 0, 0, 0.1682], ["Rh", "4j", 0.5, 0, 0.3336]]}}, "values": {"formation_energy_eV_per_atom": -0.091, "energy_above_hull_meV_per_atom": 42, "cohesive_energy_eV_per_atom": 4.63, "band_gap_eV": 0.0, "states_at_fermi_level_per_eV_per_atom": 1.05, "unenhanced_sommerfeld_coefficient_mJ_per_K2_per_mol_of_atoms": 2.48, "density_g_per_cm3": 9.46, "volume_Å3_per_atom": 13.57, "magnetic_order": "antiferromagnetic", "kind_of_order_is_decided_in_this_method": true, "net_moment_μB_per_formula_unit": 0.0, "dimensions_of_bonding": 3, "is_polar": false, "nearest_neighbours_Å": {"Cr–Rh": 2.65, "Cr–Ru": 2.65}, "neighbours": {"Cr1": "2 Ru at 2.65 Å, 6 Rh (2 at 2.65, 2 at 2.66 and 2 at 2.67 Å) and 4 Cr at 2.72 Å [cuboctahedron]", "Cr2": "1 Ru at 2.65 Å, 7 Rh (2 at 2.65 and 5 at 2.66 Å) and 4 Cr at 2.72 Å [cuboctahedron]", "Ru": "8 Cr at 2.65 Å and 4 Rh at 2.72 Å [cuboctahedron]", "Rh1": "8 Cr (4 at 2.66 and 4 at 2.67 Å) and 4 Rh at 2.71 Å [cuboctahedron]", "Rh2": "8 Cr (6 at 2.65 and 2 at 2.66 Å), 2 Ru at 2.72 Å and 2 Rh at 2.73 Å [cuboctahedron]", "Rh3": "8 Cr at 2.66 Å and 4 Rh (2 at 2.71 and 2 at 2.73 Å) [cuboctahedron]"}, "shortest_distances_of_other_pairs_Å": {"Ru–Ru": 3.84}, "lowest_mixture_of_other_formulas": [{"formula": "CrRh", "space_group": "Pmma", "share_of_atoms": 0.833, "formation_energy_eV_per_atom": -0.159, "structure_is_by_analogy": true}, {"formula": "Cr", "share_of_atoms": 0.083}, {"formula": "Ru", "share_of_atoms": 0.083}], "energy_above_that_mixture_meV_per_atom": 42}, "notes_on_the_results": {"notes": ["The hull is built from a list of measured and predicted phases of these elements, in the same method. Most of those were relaxed by a learned potential and then loosely by DFT, which in a few left the potential's cell as it was. Where a further search of such a phase's structure and magnetic order ended lower and lowers the hull, that result counts."]}, "run_times": {"relaxation_and_ground_state": ["The learned potential PET-OMat, first guess at the structure, which DFT may not use (12 atoms): 8 s on 4 vCPUs (Intel Xeon).", "r²SCAN single point, 2 runs (12 atoms, spin-polarised): 63 s (72 k-points) and 79 s (243 k-points, light settings) on 4 vCPUs (Intel Xeon).", "r²SCAN single point (12 atoms, 300 k-points, spin-polarised, light settings): 30 s on 16 vCPUs (AMD EPYC).", "r²SCAN relaxation, 12 runs (spin-polarised): from 23 s (12 atoms, 288 k-points, 12 steps) to 3.9 min (24 atoms, 135 k-points, 12 steps) on 16 vCPUs, summing to 14 min.", "r²SCAN single point, 9 runs: from 14 s (12 atoms, 243 k-points, light settings) to 93 s (12 atoms, 243 k-points, spin-polarised, light settings) on 4 vCPUs (Intel Xeon), summing to 7.8 min.", "r²SCAN single point, 31 runs (spin-polarised): from 5 s (12 atoms, 243 k-points, light settings) to 87 s (24 atoms, 200 k-points, light settings) on 16 vCPUs, summing to 15 min.", "r²SCAN single point with band energies (24 atoms, 270 k-points, bands at 150 k-points, spin-polarised): 2.5 min on 16 vCPUs (Intel Xeon).", "Together these used 9.0 vCPU-hours."]}}